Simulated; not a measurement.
{"formula": "Zr3CBi", "space_group": "Cmmm", "property": "Bader charges", "method": {"name": "r²SCAN, with Bader's analysis of the density", "program": "our DFT code", "known_error": "In our tests on over 100 crystals, our DFT code's and VASP's mean charges of an element differed by 0.01 e in the median, and by about 0.3 e at most, in perchlorates, where our DFT code's match a calculation with all the electrons."}, "notes": ["A Bader charge is not an oxidation state: in a salt it's usually smaller, and in an alloy it also counts how the atoms share the space.", "Our own script averages the atoms' charges, and gives any maximum of the density on a bond between two like atoms of a non-metal or metalloid to those atoms.", "Electrons between the atoms, as in an electride, count as an atom's unless the density has a maximum there.", "The values leave out spin–orbit coupling."], "caution": "The crystal's structure or ground state is in some doubt; see the notes after the results.", "values": {"mean_charges_e": {"Zr": 1.24, "C": -2.29, "Bi": -1.41}, "mean_basin_volumes_Å3": {"Zr": 16.9, "C": 15.8, "Bi": 34.1}}, "structure": {"cell": {"a": 9.018, "b": 12.372, "c": 3.601}, "sites": [["Zr", "4i", 0, 0.2919, 0], ["Zr", "8q", 0.204, 0.1371, 0.5], ["C", "4e", 0.25, 0.25, 0], ["Bi", "2a", 0, 0, 0], ["Bi", "2c", 0.5, 0, 0.5]], "relaxed_in": "r²SCAN", "starting_structure": "a calculated one from the Alexandria database"}, "ground_state": {"method": "r²SCAN", "program": "our DFT code", "energy_above_hull_meV_per_atom": 85, "magnetic_order": "none"}, "notes_on_the_results": {"notes": ["The remaining notes are on the crystal's structure and ground state.", "The crystal lies 85 meV per atom above another structure of this formula, one from OQMD in space group Cmcm."]}, "run_times": {"this_property": ["Our DFT code, r²SCAN single point with Bader charges (10 atoms, 432 k-points): 45 s on 4 vCPUs (Intel Xeon)."]}}